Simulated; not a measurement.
{"compound": "HfI4", "formula": "HfI4", "g_per_mol": 686.1, "ligands_with_charges_guessed_from_their_bond_lengths": {"I": "[I-]"}, "crystal": "The start is a measured structure (Krebs and Sinram, 1980, Journal of the Less-Common Metals 76 17; COD 1530210). As it's used here, it's in C2/c and is made of endless chains, with 4 HfI4 in a primitive cell.", "method": "Plane-wave PAW DFT in VASP 6.6.1, at 520 eV, without spin–orbit coupling. rev-vdW-DF2 relaxed the crystal, with its cell and in its starting symmetry unless a mode at Γ proved clearly unstable, and the free molecule. r²SCAN-D4, r²SCAN+rVV10 and, in all but the dearest crystals, PBE0-D4 are single points on those structures. The compound is taken to stay this crystal and to evaporate whole: melting, other crystal forms, the loss of a ligand and decomposition weren't calculated, so a value doesn't show that it can be sublimed. Each molecule is in a cube that keeps it over 9 Å from its images, with a dipole correction. The crystal's k-mesh is 2×2×2 for its energies, in a primitive cell of 8.3×8.3×12.9 Å. PBE0's exact exchange is cut off at 7 Å in both phases. No other size of molecule was tried in the vapour. Every method shares rev-vdW-DF2's harmonic vibrations. The crystal has no thermal expansion or disorder, which overstates the entropy of sublimation and the pressure. The gas is ideal, with one conformer and any mirror image. Above its melting point the real pressure is the liquid's, which is lower. The vibrations come from finite differences, of 0.007 Å in the gas and 0.015 Å in the crystal, in a cell of 160 atoms at one k-point, with Phonopy and no dipole–dipole correction. Imaginary modes count as real, and none as under 8 cm⁻¹.", "known_errors": ["In a check against measurements, rev-vdW-DF2 met our marks for enthalpies and temperatures, but missed our mark for changes between like compounds. They're mostly halides, carbonyls, cyclopentadienyls and β-diketonates, with no amide or alkoxide. Some vibrations, single points and gases' shapes were redone after its first scores.", "On 69 measured crystals the enthalpy's mean error was 13% in rev-vdW-DF2, 13% in r²SCAN-D4, 19% in r²SCAN+rVV10 and 11% in PBE0-D4, with biases of +8%, +3%, +17% and +3%. Part of that is the measurements', as two of one compound differ by 13% on average, in the 39 that have several. In rev-vdW-DF2 the change between 92 like pairs was off by 14 kJ/mol (81% of its mean size), with the right sign in 40 of the 53 changes of 10 kJ/mol or more.", "On 29, the kelvins at which a measured pressure is reached were off by 8%, 12%, 8% and 12%, in that order of methods, and the pressures by a mean 1.0, 1.6, 1.0 and 1.7 powers of ten. For the 16 metal-organics, hypothetical packings included, log10 of the calculated pressure over the measured one averaged +1.2, +1.9, +0.1 and +2.4, and 9 M(acac)3's entropies of sublimation were 12 to 20% too high, which r²SCAN+rVV10's high enthalpies offset.", "Hypothetical packings were off by 24% in 25 enthalpies and 15% in 6 temperatures, in rev-vdW-DF2. The worst temperature, ZrBr4's, was off by -44%.", "A second DFT program, our DFT code, repeated 44 early crystals' static energies on the same structures. It differed by a mean 1.5% in r²SCAN+rVV10, but was always lower in rev-vdW-DF2: by 4 to 7% for compounds with carbon, and by up to 18% for halides.", "In small crystals, 680 eV (six tested) or finer grids (five) moved the static energies by 0.6% at most. Another 3 Å on the least vacuum and the mesh's least repeat (eleven) moved them by up to 0.3%, or 2% in SbI3. A larger cell for the vibrations moved six crystals' entropies by up to 1.6%, and their lowest optical modes by up to 7%, but in 39 whose first cell had forces of over 0.04 eV/Å it moved the entropy by up to 6%, and in 17 of those a low mode by 10 to 58%. ", "For a random 30 early molecules of over 35 atoms, a longer search of the gas's shapes, from another seed, gained at most 0.6 kJ/mol (0.3% of the static energy). "], "spin": {"net_unpaired_electrons": "0", "about": "No other spin of the crystal's own molecule was calculated."}, "sublimation": [{"change": "HfI4, crystal → HfI4, gas", "static_energy_kJ_per_mol": {"rev-vdW-DF2": 121.8, "r²SCAN-D4": 87.5, "r²SCAN+rVV10": 112.0, "PBE0-D4": 128.5, "range": "41.0 kJ/mol, 36% of their mean size"}, "enthalpy_at_298_K_kJ_per_mol": {"rev-vdW-DF2": 116.9, "r²SCAN-D4": 82.6, "r²SCAN+rVV10": 107.1, "PBE0-D4": 123.7, "range": "41.1 kJ/mol, 38% of their mean size"}, "entropy_at_298_K_and_1_bar_J_per_mol_K": 195, "zero_point_change_kJ_per_mol": -1.6}, {"change": "2 HfI4, crystal → Hf2I8 (the dimer), gas", "static_energy_kJ_per_mol": {"rev-vdW-DF2": 219.4, "r²SCAN-D4": 164.7, "r²SCAN+rVV10": 204.3, "PBE0-D4": 228.3, "range": "63.6 kJ/mol, 31% of their mean size"}, "enthalpy_at_298_K_kJ_per_mol": {"rev-vdW-DF2": 214.5, "r²SCAN-D4": 159.8, "r²SCAN+rVV10": 199.4, "PBE0-D4": 223.4, "range": "63.6 kJ/mol, 32% of their mean size"}, "entropy_at_298_K_and_1_bar_J_per_mol_K": 262, "zero_point_change_kJ_per_mol": -1.9}], "vapour_pressure_over_the_crystal": {"°C": [25, 150, 200, 250], "K_at_which_it_is_133_Pa_(1_Torr)": {"rev-vdW-DF2": 470, "r²SCAN-D4": 330, "r²SCAN+rVV10": 430, "PBE0-D4": 498, "range": "168 K, 39% of their mean size"}, "share_of_the_molecules_there": {"HfI4": {"rev-vdW-DF2": 1.0, "r²SCAN-D4": 1.0, "r²SCAN+rVV10": 1.0, "PBE0-D4": 1.0}, "Hf2I8 (the dimer)": {"rev-vdW-DF2": 4.4e-08, "r²SCAN-D4": 1.9e-09, "r²SCAN+rVV10": 1.8e-08, "PBE0-D4": 1.1e-07}}}, "parts_of_the_first_static_energy_kJ_per_mol": {"the_D4_term_of_r²SCAN-D4": 43.6, "the_D4_term_of_PBE0-D4": 113.2}, "in_rev-vdW-DF2": {"crystal": {"density_g_per_cm3": 5.732, "lowest_optical_modes_at_Γ_cm-1": "24 27 29 31 33 35 38 38 43 46 46 47", "space_group": "C2/c", "hall_symbol": "-C 2yc", "cell_Å_and_degrees": [11.679, 11.694, 12.948, 90.0, 115.949, 90.0], "fractional_sites": "Hf 0.4227 0.3612 0.3753; I 0.5642 0.3816 0.6192; I 0.8242 0.8843 0.1310; I 0.6880 0.8751 0.3671; I 0.4461 0.1313 0.3824"}, "gas": {"HfI4": {"search": "The learned potential OrbMol-v2 relaxed 24 shaken starts, with its groups turned and its ligands swung about the metal. DFT relaxed the shape that it has in the crystal's start, and the potential's lowest. They ended within 0.3 kJ/mol.", "net_unpaired_electrons": 0, "ligand_atoms_at_bonding_distance": "Hf has 4 I", "dipole_D": 0.0, "symmetry_within_0.3_Å": {"symmetry_number": 12}, "lowest_modes_cm-1": "44 44 51 51 51 161 212 212 212", "structure_Å": "Hf 0.000 0.000 0.000; I 2.603 -0.279 -0.509; I -0.369 2.077 1.632; I -0.921 -2.217 1.161; I -1.312 0.419 -2.283"}, "Hf2I8 (the dimer)": {"search": "The learned potential OrbMol-v2 relaxed 40 shaken starts, with its groups turned and its ligands swung about the metal. DFT relaxed the shape that it has in the crystal's start, and the potential's lowest. The second ended lower, by 2.8 kJ/mol.", "net_unpaired_electrons": 0, "ligand_atoms_at_bonding_distance": "Hf has 5 I (×2)", "dipole_D": 0.2, "symmetry_within_0.3_Å": {"symmetry_number": 2}, "lowest_modes_cm-1": "3 7 18 37 40 40 46 52 54 56 58 61", "structure_Å": "Hf -1.314 1.058 -1.427; Hf 1.288 -0.910 1.547; I -0.739 3.286 -2.838; I -3.981 1.423 -1.234; I -0.967 -0.981 -3.094; I 0.513 -1.975 3.903; I 1.647 -2.958 -0.106; I 3.755 -0.112 2.299; I -1.544 -0.278 1.167; I 1.353 1.387 -0.266"}}}, "run_times": ["rev-vdW-DF2 relaxation of a crystal and its cell in VASP (20 atoms): 422 s on 16 vCPUs (AMD EPYC).", "rev-vdW-DF2 force constants of a crystal by finite differences in VASP, 4 runs (160 atoms): 15,396 to 25,922 s each on 16 vCPUs (AMD EPYC, Intel Xeon).", "phonons and free energies from the force constants, in Phonopy (20 atoms): 2 s on 4 vCPUs (Intel Xeon).", "single points on a crystal, up to r²SCAN+rVV10, in VASP (20 atoms): 292 s on 16 vCPUs (AMD EPYC).", "single points on a crystal, up to PBE0, in VASP (20 atoms): 1,624 s on 16 vCPUs (AMD EPYC).", "a search of a molecule's shapes, with the learned potential OrbMol-v2, 2 runs (5 to 10 atoms): 19 to 37 s each on 8 vCPUs (AMD EPYC).", "rev-vdW-DF2 relaxation of a molecule in VASP, 4 runs (5 to 10 atoms): 88 to 848 s each on 16 vCPUs (AMD EPYC).", "rev-vdW-DF2 force constants of a molecule by finite differences in VASP, 2 runs (5 to 10 atoms): 415 to 778 s each on 16 vCPUs (AMD EPYC).", "single points on a molecule, up to r²SCAN+rVV10, in VASP, 2 runs (5 to 10 atoms): 156 to 300 s each on 16 vCPUs (AMD EPYC, Intel Xeon).", "single points on a molecule, up to PBE0, in VASP, 2 runs (5 to 10 atoms): 95 to 191 s each on 16 vCPUs (AMD EPYC, Intel Xeon)."]}